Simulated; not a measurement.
{"formula": "BaPdIO6", "space_group": "C2", "property": "refractive index and optical absorption", "method": {"name": "r²SCAN by independent particles, moved to HSE06's gap, without excitons, local fields, phonons or spin–orbit coupling", "program": "dft", "known_error": "We have no test on magnets, and in our tests on 54 other crystals with direct gaps over 1.2 eV, it missed the refractive index measured below the gap by 3% on average."}, "notes": ["Spin–orbit coupling, which is left out, may change the gap and this spectrum.", "The onsets share the error of HSE06's gap. In our one test on a magnet of a 4d or 5d metal HSE06's gap was about 2 eV wider than the measured one, and in 44 magnetic insulators of 3d metals it missed by 0.7 eV on average.", "The remaining notes are on the crystal's structure and ground state.", "r²SCAN can choose the wrong magnetic order, or give one to a crystal that really has none."], "caution": "Some of these results are doubtful; see the notes after them.", "structure": {"cell": {"a": 5.409, "b": 9.101, "c": 5.732, "beta": 91.08}, "sites": [["Ba", "2a", 0, 0, 0], ["Pd", "2b", 0, 0.6725, 0.5], ["I", "2b", 0, 0.3394, 0.5], ["O", "4c", 0.1222, 0.4999, 0.6874], ["O", "4c", 0.1534, 0.2084, 0.7046], ["O", "4c", 0.2042, 0.8294, 0.677]], "relaxed_in": "r²SCAN", "starting_structure": "a calculated one from the Alexandria database"}, "values": {"refractive_index_at_long_wavelengths": 2.05, "electronic_permittivity": 4.2, "refractive_index_at_589_nm": 2.19, "refractive_index_at_589_nm_by_polarisation": {"along c": 1.95, "at 21° from b": 2.27, "at 21° from a": 2.33}, "birefringence_at_long_wavelengths": 0.24, "birefringence_at_589_nm": 0.384, "abbe_number": null, "onset_of_direct_absorption_at_1_per_μm_eV": 2.46, "onset_above_band_gap_eV": 0.11, "onset_of_direct_absorption_at_10_per_μm_eV": 2.5, "direct_absorption_at_589_nm_per_μm": 0, "efficiency_of_an_ideal_solar_cell_0.5_μm_thick_by_direct_absorption_percent": 10.5}, "ground_state": {"method": "r²SCAN", "program": "dft", "energy_above_hull_meV_per_atom": 20, "magnetic_order": "antiferromagnetic"}, "notes_on_the_results": {"notes": ["Every transition is moved up by 1.37 eV, which makes the least direct gap 2.46 eV, as in HSE06. The band gap in HSE06 is 2.36 eV, and without phonons nothing is absorbed between the two.", "The transition across r²SCAN's least direct gap is weak: its Kane energy 2|p|²/m is 0.06 eV, as a mean over polarisations. No transition at that point up to 3.0 eV higher has a mean Kane energy of 1 eV. But absorption is strong just above that gap, so the transition across the least direct gap doesn't describe the edge.", "Some polarisation reaches 1 per μm at 2.46 eV, and at 3.52 eV all of them do, a spread of 1.05 eV. The first polarisation lies at 25° from a and the last at 32° from b, 89° apart. In between, the strongest absorption falls back to 0.00 per μm, at 3.27 eV.", "Up to 9 eV, the mean ε₂, smoothed by 0.1 eV, has 5 peaks, of which the lowest in energy and the most prominent are 1.3 at 2.6 eV, 2.4 at 3.9 eV, 4.1 at 5.2 eV and 3.4 at 6.6 eV.", "The mean index rises by 0.0775 from 656 to 486 nm, for an Abbe number of 15.4, which doesn't count, since the crystal absorbs at or near those wavelengths.", "Sunlight (AM1.5G) offers 8.1 mA/cm² above the band gap of 2.36 eV, of which a film 500 nm thick on a mirror, with no reflection at its front, absorbs 5.6 by direct transitions. With only the radiative loss of a perfect absorber with that gap, a film's efficiency would be 10.5%. That is as uncertain as the absorption near the edge.", "The shift exceeds the gap that it corrects, so the strength of the absorption near the edge is uncertain. Where that absorption is strong, the index is uncertain too, even at long wavelengths. In a magnet one shift for all transitions is crude, and those within an ion's own shell, which colour many such crystals, are missing. If p, d or f levels of I form a band edge, spin–orbit coupling mixes them, which can brighten a weak or forbidden transition, though not one that parity forbids, and can shrink the spread between polarisations.", "The remaining notes are on the crystal's structure and ground state.", "Without a U, the gap in r²SCAN of a compound with moments on an open d shell can be several times too narrow."]}, "run_times": {"this_property": ["HSE06 single point with band energies (18 atoms, 36 k-points, bands at 9 k-points, spin-polarised): 2.1 min on 16 vCPUs (Intel Xeon).", "r²SCAN single point with independent-particle optics (18 atoms, 128 k-points, 32-point k-mesh for the optics, 160 bands, k·p interpolation between the k-points, spin-polarised): 1.8 min on 16 vCPUs (Intel Xeon).", "r²SCAN single point with independent-particle optics (18 atoms, 128 k-points, 1 k-point for the optics, 44 empty bands, spin-polarised): 86 s on 16 vCPUs (Intel Xeon).", "Together these used 86 vCPU-minutes."]}}